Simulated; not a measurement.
{"formula": "CaYNi", "space_group": "C2/m", "property": "orbital make-up of the electronic states", "method": {"name": "r²SCAN, with Löwdin's projections of the states", "program": "our DFT code", "known_error": "In our tests on 61 crystals, our DFT code and VASP agreed within 0.05 eV on a centre and 1 point on a share nine times in ten, but another choice of orbitals often changes a share by 10 to 60% of itself, and typically moves a centre by 0.1 eV, or by 0.3 for an early metal's d and 0.7 for a metal's p."}, "notes": ["Our DFT code projects the states on free atoms' orbitals, made orthogonal by Löwdin's method, and our own script averages over energy, so counts and shares are approximate.", "A shell's centre is the mean energy of the middle 80% of its filled states, over all its element's atoms, and its marks are the means around their 10% and 90% points. Its count includes its share of the bonds, so a formally empty shell has one too.", "Energies are from the Fermi level, and states are counted down to −12 eV, or −17 for Y 4d. A shell may have gaps between its marks, so its centre is a mean and needn't be a level. Weight in a distant band can pull a mark far out, and the centre too.", "Densities of states are of both spins, and are converged to about 5%, except beside narrow peaks and in dips. Those at the Fermi level are averaged over about 0.1 eV, so beside a steep edge they take in its tail.", "The rest of the states lies in shells that aren't named, such as most elements' outer s, or in no orbital, as between the atoms. Most metals' empty p shells aren't projected on, so their neighbours' counts and shares take in part of that weight.", "The empty d shell of Ca is projected on for the shares, and not for the counts.", "The d shells of Ca and Y are wide enough to take in part of the neighbours' states, so their weight in the filled states and at the Fermi level can be too high."], "caution": "The crystal's structure or ground state is in some doubt; see the notes after the results.", "values": {"filled_shells": {"Y 4d": {"electrons_per_atom": 2.2, "centre_eV": -1.5, "lower_mark_eV": -3.0, "upper_mark_eV": -0.2}, "Ni 3d": {"electrons_per_atom": 9.0, "centre_eV": -1.85, "lower_mark_eV": -2.6, "upper_mark_eV": -1.0}}, "states_at_the_fermi_level_per_eV_per_atom": 0.79, "mean_states_per_eV_per_atom_in_ranges_from_the_fermi_level": {"−1.5 to 0 eV": 1.22, "−0.3 to 0 eV": 0.85, "0 to 0.3 eV": 0.74, "0 to 1.5 eV": 1.1}, "shares_at_the_fermi_level_percent": {"Y 4d": 43, "Ca 3d": 18, "Ni 3d": 15, "the rest": 24}, "states_at_the_fermi_level_per_eV_per_atom_of_its_element": {"Ca 3d": 0.43, "Y 4d": 1.03, "Ni 3d": 0.35}}, "structure": {"cell": {"a": 14.831, "b": 3.968, "c": 5.591, "beta": 99.61}, "sites": [["Ca", "4i", 0.0853, 0, 0.2919], ["Y", "4i", 0.3312, 0, 0.1739], ["Ni", "4i", 0.264, 0, 0.6334]], "relaxed_in": "r²SCAN", "starting_structure": "a calculated one from the Alexandria database"}, "ground_state": {"method": "r²SCAN", "program": "our DFT code", "energy_above_hull_meV_per_atom": 87, "magnetic_order": "ferromagnetic", "kind_of_order_is_decided_in_this_method": false}, "notes_on_the_results": {"notes": ["Within 1.5 eV of the Fermi level the density of states, per eV and atom and averaged over about 0.1 eV, is highest (2.70) at −1.30 eV. It stays above half of that from −2.68 to −1.02 eV, which reaches beyond those 1.5 eV. Within 1.5 eV of the Fermi level it is lowest (0.60) at −0.55 eV.", "The remaining notes are on the crystal's structure and ground state.", "Another structure of this formula, one from Alexandria in space group Cmcm, lies 61 meV per atom below the crystal.", "The magnetic order is undecided, since the lowest states are too close to rank with confidence. DFT often gives a metal weak moments that the real one lacks, so this one's may not be real."]}, "run_times": {"this_property": ["Our DFT code, r²SCAN single point with density of states, 2 runs (6 atoms, 567 k-points, 3,468-point k-mesh for the density of states, spin-polarised): 64 to 76 s each on 16 vCPUs (AMD EPYC).", "Of these, the runs added for the analysis of the shells (methods run: r²SCAN) used 17 vCPU-minutes.", "Of these, the runs added for the analysis of the Fermi level (methods run: r²SCAN) used 20 vCPU-minutes.", "A calculation may also rest on runs that weren't added for it."]}}